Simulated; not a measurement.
{"formula": "Ca2ZrRh4As3", "space_group": "P-4m2", "property": "plasma frequency and Fermi velocity", "method": {"name": "r²SCAN", "program": "The DFT code and BoltzTraP2 26.3.1", "known_error": "In our tests on 28 metals, its plasma frequencies missed the measured ones by 13% in the median and were mostly too high, most of all in the magnets Fe and FeSn, at 1.7 and 2.6 times the measured."}, "notes": ["BoltzTraP2 interpolated the bands from 288 irreducible k-points. The sums over the Fermi surface are at 300 K, without spin–orbit coupling. The plasma frequency is Drude's, unscreened. All electrons are taken to have one mean free path λ, which isn't calculated. Correlations that make electrons heavier are left out."], "values": {"plasma_frequency_eV": 2.61, "rms_fermi_velocity_1e5_m_per_s": 3.39, "resistivity_times_mean_free_path_1e-16_ohm_m2": 25.3, "lowest_plasma_frequency_eV": 2.32, "highest_plasma_frequency_eV": 2.74, "resistivity_times_mean_free_path_along_best_axis_1e-16_ohm_m2": 23.3, "resistivity_times_mean_free_path_along_worst_axis_1e-16_ohm_m2": 30.2}, "structure": {"cell": {"a": 4.079, "c": 11.018}, "sites": [["Ca", "2g", 0, 0.5, 0.269], ["Zr", "1a", 0, 0, 0], ["Rh", "1c", 0.5, 0.5, 0.5], ["Rh", "1d", 0, 0, 0.5], ["Rh", "2g", 0, 0.5, 0.8513], ["As", "1b", 0.5, 0.5, 0], ["As", "2g", 0, 0.5, 0.631]], "relaxed_in": "r²SCAN", "starting_structure": "a calculated one from the Alexandria database"}, "ground_state": {"method": "r²SCAN", "program": "dft", "energy_above_hull_meV_per_atom": 67, "magnetic_order": "none"}, "notes_on_the_results": {"notes": ["The plasma frequency is 2.74 eV in the ab plane and 2.32 along c, with a root mean square of 2.61. On their own k-mesh, these sums have 0.42 states per eV and atom at the Fermi level.", "The resistivity times λ is 23.3 × 10⁻¹⁶ Ω m² in the ab plane and 30.2 along c, with a harmonic mean of 25.3."]}, "run_times": {"this_property": ["r²SCAN single point with band energies (10 atoms, 256 k-points, bands at 50 k-points): 27 s on 4 vCPUs (AMD EPYC).", "r²SCAN single point with band energies, 4 runs (10 atoms, 256 k-points): from 14 s (bands at 126 k-points) to 34 s (bands at 320 k-points) on 16 vCPUs (AMD EPYC), summing to 91 s.", "BoltzTraP2, band interpolation and Boltzmann transport, 3 runs (10 atoms, 6 bands): from 3 s (50 irreducible k-points) to 3 s (288 irreducible k-points) on 4 vCPUs (Intel Xeon), summing to 9 s.", "Together these used 27 vCPU-minutes."]}}